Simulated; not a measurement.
{"formula": "AlAs", "space_group": "P6_3/mmc", "property": "core-level shift in X-ray photoemission", "of": {"line": "As 3d", "reference": "arsenic, in space group 166"}, "method": {"name": "r²SCAN without spin–orbit coupling, with a core electron lifted to the Fermi level on one atom in a supercell of 72 atoms, and the valence electrons relaxed (ΔSCF). Our own script subtracts the reference crystal's result", "program": "VASP 6.6.1", "known_error": "In our tests on 43 lines of metals it missed the measured shifts by 0.3 eV on average, and Pd's and Pt's in intermetallics were about 0.6 too high."}, "notes": ["A positive shift is a higher binding energy than the reference's. The initial-state part is from the level's depth in the ground state, and the screening part is positive where the hole is screened less well than in the reference. Satellites, vibrations and surfaces are left out.", "The level's depth is from the crystal's own cell, and the screening part from two runs of the supercell with the same settings, with the hole and without. There the hole's atom is a species of its own, and the others may have softer PAW files.", "The reference was calculated at its measured structure.", "The remaining notes are on the crystal's structure and ground state.", "A real form can lie above another if it is made at high pressure or temperature. DFT can also misrank two forms, as r²SCAN puts rutile above anatase, and hcp Co above bcc."], "caution": "Some of these results are doubtful; see the notes after them.", "structure": {"cell": {"a": 3.761, "c": 5.902}, "sites": [["Al", "2a", 0, 0, 0], ["As", "2c", "1/3", "2/3", 0.25]], "relaxed_in": "r²SCAN", "starting_structure": "a calculated one from the Materials Project"}, "values": {"binding_energy_from_the_fermi_level_eV": 40.02, "binding_energy_shift_eV": -1.68, "initial_state_part_eV": -1.68, "screening_part_eV": -0.01, "counted_from": "the Fermi level", "reference_counted_from": "the Fermi level"}, "ground_state": {"method": "r²SCAN", "program": "our DFT code", "energy_above_hull_meV_per_atom": 318, "magnetic_order": "none"}, "notes_on_the_results": {"notes": ["In the supercell of the reference, arsenic, the hole raises the Fermi level by 0.2 eV, so these energies may all be too low by up to that much.", "The remaining notes are on the crystal's structure and ground state.", "The crystal lies 318 meV per atom above another structure of this formula, a measured one (COD 1540257) in space group F-43m."]}, "run_times": {"this_property": ["VASP, r²SCAN ground state with its core levels, 2 runs: 26 s (4 atoms, 3,300 k-points) and 33 s (2 atoms, 5,488 k-points) on 16 vCPUs (AMD EPYC).", "VASP, r²SCAN ΔSCF core-level binding energy from a ground state and a core-hole run, 2 runs: 2.6 min (32 atoms, 28 k-points) and 8.3 min (72 atoms, 3×3×3 k-mesh) on 16 vCPUs.", "Together these used 3.2 vCPU-hours.", "Its runs, timed or not, include those on its reference."]}}